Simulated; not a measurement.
{"series": "Loss of Br from SbBrₙ as a radical, in the gas", "what_changes": "the number of ligands, n", "about": "These values are gathered from the members' own records, and the series may have further members that aren't given here. A pair of members is compared in the methods that have both. The methods disagree on it if two put it in opposite orders, each by more than any stated margin, and it's otherwise too close to tell if one is within that margin. Signs are counted likewise. A percentage is null where the mean size is within the margin. Agreement between methods doesn't show that they're right.", "quantities": [{"quantity": "the reaction's enthalpy at 298 K, in kJ/mol", "methods_and_checks": ["Single points, in Gaussian bases, on PBE0-D3(BJ) structures, with shared vibrational and spin–orbit terms. CCSD(T) is in a triple-zeta basis, with MP2's correction to quadruple zeta. A member may never have been made. The check that follows covers only the members that are marked as within it. On 36 measured main-group bond enthalpies (nearly all to H, halogens or alkyls, and none of them to Ga or In), ωB97M-V is off by a mean of 10 kJ/mol (3.1%), and passes the marks that were set beforehand."], "members": [{"member": "SbBr3", "note": "It's within the check.", "ωB97M-V": 255.3, "PBE0-D3(BJ)": 269.2, "r²SCAN-D4": 271.1, "ωB97M(2)": 268.0, "CCSD(T)": 263.1}, {"member": "SbBr2", "note": "It's within the check.", "ωB97M-V": 251.3, "PBE0-D3(BJ)": 265.5, "r²SCAN-D4": 267.5, "ωB97M(2)": 259.7, "CCSD(T)": 252.2}, {"member": "SbBr", "note": "It's within the check.", "ωB97M-V": 249.4, "PBE0-D3(BJ)": 263.2, "r²SCAN-D4": 267.0, "ωB97M(2)": 252.6, "CCSD(T)": 242.3}], "agreement": {"margin": 4.0, "all methods": {"on_each_member's_sign": {"agree": 3, "disagree": 0}, "on_each_pair's_order": {"agree": 1, "disagree": 0, "too_close_to_tell": 2}}, "PBE0-D3(BJ) against ωB97M-V": {"on_each_member's_sign": {"agree": 3, "disagree": 0}, "on_each_pair's_order": {"agree": 1, "disagree": 0, "too_close_to_tell": 2}, "mean_difference": 14.0, "mean_absolute_difference_as_percent_of_the_mean_size": 5.5, "mean_absolute_difference_in_changes_between_members_as_percent_of_their_mean_size": null}, "r²SCAN-D4 against ωB97M-V": {"on_each_member's_sign": {"agree": 3, "disagree": 0}, "on_each_pair's_order": {"agree": 1, "disagree": 0, "too_close_to_tell": 2}, "mean_difference": 16.5, "mean_absolute_difference_as_percent_of_the_mean_size": 6.6, "mean_absolute_difference_in_changes_between_members_as_percent_of_their_mean_size": null}, "ωB97M(2) against ωB97M-V": {"on_each_member's_sign": {"agree": 3, "disagree": 0}, "on_each_pair's_order": {"agree": 1, "disagree": 0, "too_close_to_tell": 2}, "mean_difference": 8.1, "mean_absolute_difference_as_percent_of_the_mean_size": 3.2, "mean_absolute_difference_in_changes_between_members_as_percent_of_their_mean_size": null}, "CCSD(T) against ωB97M-V": {"on_each_member's_sign": {"agree": 3, "disagree": 0}, "on_each_pair's_order": {"agree": 1, "disagree": 0, "too_close_to_tell": 2}, "mean_difference": 0.533, "mean_absolute_difference_as_percent_of_the_mean_size": 2.1, "mean_absolute_difference_in_changes_between_members_as_percent_of_their_mean_size": null}}}, {"quantity": "the length of the bond that breaks, in Å", "methods_and_checks": ["Relaxed in PBE0-D3(BJ), in the DFT code. On 33 measured gas-phase bond lengths, PBE0-D3(BJ) is off by a mean of 0.009 Å (0.5%), and passes the marks that were set beforehand."], "members": [{"member": "SbBr3", "PBE0-D3(BJ)": 2.494}, {"member": "SbBr2", "PBE0-D3(BJ)": 2.49}, {"member": "SbBr", "PBE0-D3(BJ)": 2.485}]}]}